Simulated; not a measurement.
{"formula": "C20H16Br2CuN8S2", "space_group": "P-1", "property": "refractive index and optical absorption", "method": {"name": "r²SCAN+rVV10 by independent particles, moved to HSE06's gap, without excitons, local fields, phonons or spin–orbit coupling", "program": "dft", "known_error": "We have no test on magnets, and in our tests on 54 other crystals with direct gaps over 1.2 eV, it missed the refractive index measured below the gap by 3% on average."}, "notes": ["In a magnet one shift for all transitions is crude, and those within an ion's own shell, which colour many such crystals, are missing. Local fields, which are strong in a molecule or a molecular ion, would lower the index most along its bonds, and can halve the birefringence.", "The onsets share the error of HSE06's gap. In our tests on 44 magnetic insulators of 3d metals, HSE06 missed the measured gap, mostly an edge of absorption, by 0.7 eV on average, and was usually too wide.", "The remaining notes are on the crystal's structure and ground state.", "r²SCAN binds monovalent Cu in halides too weakly against divalent Cu and the metal, by 0.3 to 0.5 eV for each Cu atom in our tests against measurement. So it makes the real CuCl, CuBr and CuI unstable, and halides with less Cu too stable.", "Without a U, the gap in r²SCAN+rVV10 of a compound with moments on an open d shell can be several times too narrow.", "r²SCAN+rVV10 can choose the wrong magnetic order, or give one to a crystal that really has none."], "caution": "Some of these results are doubtful; see the notes after them.", "structure": {"cell": {"a": 6.627, "b": 8.34, "c": 11.255, "alpha": 98.4, "beta": 105.22, "gamma": 108.41}, "sites": [["Cu", "1a", 0, 0, 0], ["C", "2i", 0.0242, 0.8028, 0.2008], ["C", "2i", 0.0183, 0.4481, 0.7123], ["C", "2i", 0.0706, 0.6253, 0.692], ["C", "2i", 0.1953, 0.0112, 0.3771], ["C", "2i", 0.2972, 0.1062, 0.51], ["C", "2i", 0.3208, 0.0201, 0.6078], ["C", "2i", 0.373, 0.2887, 0.5405], ["C", "2i", 0.4166, 0.1154, 0.7339], ["C", "2i", 0.4687, 0.383, 0.6666], ["C", "2i", 0.4901, 0.2968, 0.7636], ["N", "2i", 0.066, 0.9537, 0.1695], ["N", "2i", 0.0815, 0.6922, 0.38], ["N", "2i", 0.1041, 0.8331, 0.3295], ["N", "2i", 0.1728, 0.0831, 0.2799], ["H", "2i", 0.0239, 0.3078, 0.2682], ["H", "2i", 0.0263, 0.617, 0.5904], ["H", "2i", 0.2501, 0.7029, 0.7391], ["H", "2i", 0.2651, 0.8794, 0.5844], ["H", "2i", 0.3547, 0.3544, 0.4645], ["H", "2i", 0.4339, 0.0485, 0.8096], ["H", "2i", 0.4387, 0.6289, 0.138], ["H", "2i", 0.4738, 0.4755, 0.309], ["S", "2i", 0.0975, 0.4171, 0.867], ["Br", "2i", 0.366, 0.2284, 0.0636]], "relaxed_in": "r²SCAN+rVV10", "starting_structure": "a measured one from the Crystallography Open Database"}, "values": {"refractive_index_at_long_wavelengths": 1.87, "electronic_permittivity": 3.51, "refractive_index_at_589_nm": 1.94, "refractive_index_at_589_nm_by_polarisation": {"at 9° from a": 1.64, "at 39° from c": 2.0, "at 58° from b": 2.13}, "birefringence_at_long_wavelengths": 0.43, "birefringence_at_589_nm": 0.492, "abbe_number": 15, "onset_of_direct_absorption_at_1_per_μm_eV": 2.88, "onset_above_band_gap_eV": 0.04, "onset_of_direct_absorption_at_10_per_μm_eV": 4.12, "direct_absorption_at_589_nm_per_μm": 0, "efficiency_of_an_ideal_solar_cell_0.5_μm_thick_by_direct_absorption_percent": 3.9}, "ground_state": {"method": "r²SCAN+rVV10", "program": "dft", "energy_above_hull_meV_per_atom": 296, "magnetic_order": "ferromagnetic", "kind_of_order_is_decided_in_this_method": false}, "notes_on_the_results": {"notes": ["Every transition is moved up by 1.17 eV, which makes the least direct gap 2.88 eV, as in HSE06. The band gap in HSE06 is 2.84 eV, and without a phonon or the flip of a spin nothing is absorbed between the two.", "The transition across r²SCAN+rVV10's least direct gap, at Γ, is weak: its Kane energy 2|p|²/m is 0.04 eV, as a mean over polarisations. The first transition at that point whose mean Kane energy is 1 eV or more lies 1.31 eV higher.", "Some polarisation reaches 1 per μm at 2.88 eV, but from 3.38 to 3.68 eV none does, and only at 4.59 eV do they all. The first polarisation lies at 59° from a and the last at 30° from b, 89° apart. In between, the strongest absorption falls back to 0.00 per μm, at 3.44 eV.", "Up to 10 eV, the mean ε₂, smoothed by 0.1 eV, has peaks of 0.45 at 3.0 eV, 1.5 at 4.2 eV, 5.3 at 4.8 eV and 4.4 at 6.1 eV.", "Sunlight (AM1.5G) offers 2.8 mA/cm² above the band gap of 2.84 eV, of which a film 500 nm thick on a mirror, with no reflection at its front, absorbs 1.7. With only the radiative loss of a perfect absorber with that gap, a film's efficiency would be 3.9%.", "A weaker band lies below the main absorption, and the onset at 1 per μm may be either's.", "The remaining notes are on the crystal's structure and ground state.", "Its volume ends 5% smaller than in the measured structure from which it began. The calculation leaves out thermal and zero-point expansion.", "The magnetic order is undecided, since the lowest states are too close to rank with confidence.", "The gap depends on the order: in r²SCAN+rVV10 and on the same k-points, another state, with opposed spins and no net moment, has a gap that is 0.06 eV wider."]}, "run_times": {"this_property": ["HSE06 single point with band energies (49 atoms, 18 k-points, bands at 7 k-points, spin-polarised): 1.7 min on 32 vCPUs (Intel Xeon).", "r²SCAN+rVV10 single point with independent-particle optics (49 atoms, 90 k-points, 218 bands, k·p interpolation between the k-points, spin-polarised): 3.5 min on 16 vCPUs (Intel Xeon).", "r²SCAN+rVV10 single point with independent-particle optics (49 atoms, 90 k-points, 1 k-point for the optics, 66 empty bands, spin-polarised): 3.6 min on 16 vCPUs (Intel Xeon).", "Together these used 2.8 vCPU-hours."]}}